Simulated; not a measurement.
{"formula": "C36H26Br2N2O8", "space_group": "P-1", "property": "Bader charges", "method": {"name": "r²SCAN+rVV10, with Bader's analysis of the density", "program": "our DFT code", "known_error": "In our tests on over 100 crystals, our DFT code's and VASP's mean charges of an element differed by 0.01 e in the median, and by about 0.3 e at most, in perchlorates, where our DFT code's match a calculation with all the electrons."}, "notes": ["Sites are numbered by element in the order of the structure's list, and are given only where an element's atoms differ by 0.05 e or more.", "A Bader charge is not an oxidation state: in a salt it's usually smaller, and in an alloy it also counts how the atoms share the space.", "Our own script averages the atoms' charges, and gives any maximum of the density on a bond between two like atoms of a non-metal or metalloid to those atoms.", "The remaining notes are on the crystal's structure and ground state.", "In a crystal of molecules, the gap in r²SCAN+rVV10 was typically 35 to 45% narrower than by G₀W₀ in our tests."], "values": {"mean_charges_e": {"C": 0.23, "H": 0.18, "O": -1.25, "N": -1.38, "Br": -0.09}, "charges_of_unlike_sites_e": {"C1": -0.02, "C2": 0.01, "C3": -0.02, "C4": -0.05, "C5": -0.04, "C6": -0.03, "C7": -0.02, "C8": 0.02, "C9": -0.02, "C10": 0.02, "C11": 1.71, "C12": 1.74, "C13": -0.13, "C14": 0.01, "C15": 0.02, "C16": 0.02, "C17": 0.5, "C18": 0.48, "H1": 0.12, "H2": 0.08, "H3": 0.05, "H4": 0.08, "H5": 0.08, "H6": 0.11, "H7": 0.09, "H8": 0.66, "H9": 0.09, "H10": 0.14, "H11": 0.56, "H12": 0.13, "H13": 0.14}, "mean_basin_volumes_Å3": {"C": 9.9, "H": 5.4, "O": 17.4, "N": 13.8, "Br": 32.7}}, "structure": {"cell": {"a": 7.159, "b": 9.937, "c": 11.914, "alpha": 114.6, "beta": 98.8, "gamma": 98.54}, "sites": [["C", "2i", -0.0018, 0.1072, 0.4579], ["C", "2i", 0.0227, 0.3334, 0.1243], ["C", "2i", 0.0438, 0.399, 0.2564], ["C", "2i", 0.1018, 0.818, 0.9509], ["C", "2i", 0.1156, 0.0391, 0.6218], ["C", "2i", 0.1142, 0.1509, 0.5779], ["C", "2i", 0.1215, 0.4176, 0.0724], ["C", "2i", 0.1541, 0.5458, 0.3347], ["C", "2i", 0.1571, 0.8969, 0.0788], ["C", "2i", 0.2329, 0.564, 0.1493], ["C", "2i", 0.2322, 0.0546, 0.7455], ["C", "2i", 0.2251, 0.3165, 0.6465], ["C", "2i", 0.2449, 0.6268, 0.2794], ["C", "2i", 0.2855, 0.0477, 0.1444], ["C", "2i", 0.3264, 0.1265, 0.2775], ["C", "2i", 0.3718, 0.1222, 0.0807], ["C", "2i", 0.4461, 0.2702, 0.3408], ["C", "2i", 0.4897, 0.2661, 0.1488], ["H", "2i", -0.0044, 0.1923, 0.424], ["H", "2i", 0.0302, 0.6663, 0.7028], ["H", "2i", 0.1058, 0.8494, 0.1389], ["H", "2i", 0.1123, 0.3688, 0.9713], ["H", "2i", 0.1654, 0.5967, 0.4362], ["H", "2i", 0.1565, 0.8699, 0.8945], ["H", "2i", 0.264, 0.0753, 0.3317], ["H", "2i", 0.2944, 0.2777, 0.8098], ["H", "2i", 0.3092, 0.6292, 0.1094], ["H", "2i", 0.3466, 0.0701, 0.9782], ["H", "2i", 0.3834, 0.5515, 0.672], ["H", "2i", 0.478, 0.3356, 0.4431], ["H", "2i", 0.4425, 0.6693, 0.8944], ["O", "2i", 0.245, 0.9397, 0.7579], ["O", "2i", 0.252, 0.3836, 0.5796], ["O", "2i", 0.2817, 0.3818, 0.7669], ["O", "2i", 0.3136, 0.1902, 0.8381], ["N", "2i", 0.4747, 0.6631, 0.7237], ["Br", "2i", 0.3872, 0.8309, 0.3829]], "relaxed_in": "r²SCAN+rVV10", "starting_structure": "a measured one from the Crystallography Open Database"}, "ground_state": {"method": "r²SCAN+rVV10", "program": "our DFT code", "energy_above_hull_meV_per_atom": 239, "magnetic_order": "none"}, "notes_on_the_results": {"notes": ["The remaining notes are on the crystal's structure and ground state.", "Its volume ends 7% smaller than in the measured structure from which it began. The calculation leaves out thermal and zero-point expansion."]}, "run_times": {"this_property": ["Our DFT code, r²SCAN+rVV10 single point with Bader charges (74 atoms, 60 k-points): 80 s on 16 vCPUs (Intel Xeon)."]}}